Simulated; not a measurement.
{"formula": "Pd2Pt7", "space_group": "P-31m", "property": "band gap", "method": {"name": "HSE06, without phonons or spin–orbit coupling", "program": "dft", "known_error": "In our tests HSE06 closed several narrow gaps, of up to 0.3 eV, and an optical one of 0.75 eV. A zero can also be false where the real crystal has a lower symmetry."}, "caution": "The crystal's structure or ground state is in some doubt; see the notes after the results.", "values": {"band_gap_eV": 0.0}, "structure": {"cell": {"a": 4.805, "c": 6.836}, "sites": [["Pd", "2c", "1/3", "2/3", 0], ["Pt", "1a", 0, 0, 0], ["Pt", "6k", 0.333, 0, 0.3315]], "relaxed_in": "r²SCAN", "starting_structure": "a calculated one from the Alexandria database"}, "ground_state": {"method": "r²SCAN", "program": "dft", "energy_above_hull_meV_per_atom": 9, "band_gap_eV": 0.0, "band_gap_with_spin_orbit_eV": 0.0, "magnetic_order": "ferromagnetic", "kind_of_order_is_decided_in_this_method": false}, "notes_on_the_results": {"notes": ["Neither spin has a gap at the Fermi level in HSE06.", "The remaining notes are on the crystal's structure and ground state.", "The magnetic order is undecided, since the lowest states are too close to rank with confidence. DFT often gives a metal weak moments that the real one lacks, so this one's may not be real.", "The moments vanish in a run with spin–orbit coupling, so the magnetic order that is given may exist only without it."]}, "run_times": {"this_property": ["HSE06 single point with band energies (9 atoms, 144 k-points, bands at 7 k-points, spin-polarised): 82 s on 16 vCPUs (AMD EPYC)."]}}